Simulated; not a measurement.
{"formula": "Ca2FeGaO5", "space_group": "Pnma", "property": "band gap and magnetic moments under pressure", "method": {"name": "r²SCAN+U (U = 2.5 eV on Fe), from cells of slightly less and more volume with the shape and atoms relaxed, at 0 K", "program": "dft", "known_error": "In our tests of r²SCAN on nine mostly stiff crystals without moments, the gap's dE/d ln V was on average 1.0 eV from the measured one and its dE/dP 7 meV per GPa, though a soft crystal's error per GPa can be many times that, and those tests say nothing of a magnet's slopes."}, "notes": ["The remaining notes are on the crystal's structure and ground state.", "In our tests on oxides, the gap in r²SCAN with a U missed measured ones by 0.5 eV on average, and was about as often too wide as too narrow.", "r²SCAN+U can choose the wrong magnetic order, or give one to a crystal that really has none."], "caution": "Some of these results are doubtful; see the notes after them.", "structure": {"cell": {"a": 5.41, "b": 14.592, "c": 5.62}, "sites": [["Ca", "8d", 0.0225, 0.1087, 0.4745], ["Fe", "4a", 0, 0, 0], ["Ga", "4c", 0.0472, 0.25, 0.932], ["O", "4c", 0.3923, 0.25, 0.8697], ["O", "8d", 0.0331, 0.6427, 0.9227], ["O", "8d", 0.2338, 0.5166, 0.2667]], "relaxed_in": "r²SCAN+U (U = 2.5 eV on Fe)", "starting_structure": "a calculated one from the Materials Project"}, "values": {"gap_slope_with_pressure_meV_per_GPa": -6.7, "gap_slope_with_log_volume_eV": 0.94, "least_direct_gap_slope_with_log_volume_eV": 0.98, "log_moment_slope_with_log_volume": 0.08, "hydrostatic_bulk_modulus_GPa": 140}, "ground_state": {"method": "r²SCAN+U", "program": "dft", "energy_above_hull_meV_per_atom": 0, "band_gap_eV": 2.28, "magnetic_order": "antiferromagnetic"}, "notes_on_the_results": {"notes": ["With 2% less and more volume (steps of 0.02 in ln V), and the shape and atoms relaxed, in the same magnetic order, the pressure changes by +2.93 and −2.68 GPa, which is a bulk modulus of 140 GPa. Each 1% of volume changes a by 0.36%, b by 0.38% and c by 0.26%.", "The r²SCAN+U gap changes by −21 meV when squeezed and by +17 meV when stretched, so dE/d ln V is 0.94 eV and dE/dP is −6.7 meV per GPa.", "The least direct gap changes by −22 meV when squeezed and by +17 meV when stretched, so its dE/d ln V is 0.98 eV and its dE/dP is −7.0 meV per GPa.", "The integral of the spin density's size, which is 0.50 μB per atom, changes by −0.15% when squeezed and by +0.15% when stretched, so d ln m/d ln V is 0.08.", "A slope of under 1 eV in the volume is within the method's error, so even its sign is unsure."]}, "run_times": {"this_property": ["r²SCAN+U relaxation in a fixed cell, 6 runs (36 atoms, 100 k-points, spin-polarised): from 56 s (2 steps) to 2.5 min (5 steps) on 16 vCPUs (AMD EPYC), summing to 9.0 min.", "r²SCAN+U single point with band energies, 3 runs (36 atoms, 100 k-points, spin-polarised): from 68 s (bands at 55 k-points) to 85 s (bands at 50 k-points) on 16 vCPUs (AMD EPYC), summing to 3.7 min.", "Together these used 3.4 vCPU-hours."]}}